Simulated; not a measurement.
{"property": "charge levels of a point defect", "host": "cuprite Cu₂O", "formula": "Cu2O", "space_group": "Pn-3m", "defect": "Zn on a site of Cu", "symbol": "Zn_Cu", "method": "The defects' values and the gaps are calculated by DFT, and not measured. The main ones are the hybrid HSE06's, with r²SCAN's beside them where those were obtained. The program is the DFT code, a plane-wave PAW code, at 420 eV, with one mean-value k-point in each supercell. In every functional the cell is held at r²SCAN's lattice, and the host's sites and the distances between them are r²SCAN's. At each charge r²SCAN relaxed many starts in the small cell (sites, bonds made or broken, spins and random moves), and the best of those in the main cell. HSE06 then relaxed the best few at the charges that might be stable, with further starts where a carrier might settle on one atom. Charged cells have Kumagai and Oba's correction (Phys. Rev. B 89, 195205), by our own code, with the static permittivity. Band edges are the perfect crystal's in the same functional, a hybrid's from a coarse mesh plus r²SCAN's change to a fine one, and they aren't shifted to the measured gap. As a check of the size, r²SCAN's lowest structures were relaxed again in the large cell. There is no spin–orbit coupling, dispersion term or vibrational energy. Each run's spin is collinear and fixed. Open shells with no net spin were tried only on dangling bonds in a covalent crystal, or where some moments had turned over by themselves. Holes on separate anions were mostly tried only with parallel spins, so their net spin is undecided.", "known_error": "Against 60 measured levels of pairs, most of them in Si and none a deep one in an oxide, this method's HSE06 missed by 0.09 eV on average and by at most 0.42, so close levels or spins may be in the wrong order, and 14 of the 60 came out metastable or at or beyond a band's edge. Against 18 measured binding energies HSE06 missed by 0.21 eV on average and by at most 0.74, nearly always binding too strongly. Other functionals' values weren't checked against measurements. Levels in wide-gap oxides and nitrides are probably less sure, since they move with the share of exact exchange. The large cell moved about 95% of r²SCAN's levels and bindings by 0.09 eV or less, though it tends to move a layered host's further. Searching 61 defects again, with three times the random moves, found a lower state in HSE06 for 5 of them, by 0.2 to 0.5 eV, and at 7 of 183 stable charges.", "definitions": "Each charge has the lowest sites, shape and spin that were found for it, so a level may join states on unlike sites. Levels are thermodynamic. Stable charges, structures and unlabelled values are HSE06's. A level at or just beyond an edge is of a localised state, and may lie inside the real gap, above all where HSE06's is too narrow. Another functional's values are for the same charges, from its own valence band, and may lie outside its own gap. They're left out where no such state was obtained in it, or its lowest isn't counted. A state isn't counted if a carrier has over 30% of its weight spread on the far half of the atoms, so shallow, hydrogen-like levels are missing, and such a donor or acceptor shows as charged across the gap. Nor is one in which the host breaks down at an extreme charge, by joining its anions with more holes than the parts bring or by further atoms leaving their sites, though most that have a milder charge's shape do count, as do most pairs with v_O at +2. Such states weren't searched in full. A state's energy is its cell's less the perfect cell's, with its electrons exchanged at the valence band's top and no reservoir for its atoms. Its nearest atoms are in Å from its middle. An atom's moment is the spin in its share of the cell, which can be a neighbour's dangling bond's. A small v is a vacancy.", "notes_with_values_in_HSE06_unless_they_name_another_method": [], "band_gap_eV": {"HSE06": 2.03, "r2SCAN": 0.79}, "stable_charges_in_HSE06": [1, 0, -1], "charge_transition_levels": [{"transition": "(+1/0)", "above_valence_band_eV": {"HSE06": 1.38, "r2SCAN": 0.5, "r2SCAN_in_the_large_cell": 0.51}, "below_conduction_band_in_HSE06_eV": 0.65}, {"transition": "(0/-1)", "above_valence_band_eV": {"HSE06": 2.01, "r2SCAN": 0.98, "r2SCAN_in_the_large_cell": 0.94}, "below_conduction_band_in_HSE06_eV": 0.02}], "states": [{"method": "HSE06", "charge": 1, "stable_for_fermi_levels_eV": [0.0, 1.38], "net_spin_μB": 0, "structure": "One Zn lies on a 2-fold site of Cu, with 2 O at 1.83 Å.", "energy_eV": {"HSE06": 3304.527}, "of_which_Kumagai_Oba_correction_eV": 0.186, "nearest_atoms": ["Zn 0.00 0.00 0.00", "O -1.08 -1.06 -1.04", "O 1.04 1.06 1.08"]}, {"method": "HSE06", "charge": 0, "stable_for_fermi_levels_eV": [1.38, 2.01], "net_spin_μB": 1, "structure": "One Zn lies 0.56 Å from a 2-fold site of Cu, with 2 O at 1.95 Å and 1 Cu at 2.52 Å. Its largest moments, in μB, are 0.21 on Zn and 0.20 on Cu.", "energy_eV": {"HSE06": 3305.908}, "of_which_Kumagai_Oba_correction_eV": 0, "nearest_atoms": ["Zn 0.00 0.00 0.00", "O 0.54 1.07 1.54", "O -1.56 -1.03 -0.58", "Cu 1.78 0.01 -1.78"], "next_state_found": {"method": "HSE06", "higher_by_eV": {"HSE06": 0.91}, "net_spin_μB": 1, "structure": "One O lies between the sites, with 1 Zn at 1.90 Å and 3 Cu at 1.94 to 1.97 Å. One Zn lies on a 2-fold site of Cu, with 3 O at 1.89 to 1.93 Å. A 4-fold site of O is empty, 1.94 Å from the O and 3.34 Å from the Zn. Those two atoms are 1.90 Å apart. Of the host's other atoms, these have drawn together: Cu–Cu from 3.00 to 2.41 Å, Cu–Cu from 3.00 to 2.50 Å, Cu–Cu from 3.00 to 2.49 Å, Cu–Cu from 3.00 to 2.50 Å and Cu–Cu from 3.00 to 2.49 Å. Its largest moments, in μB, are 0.28 on Cu, 0.20 on O, 0.10 on Cu and 0.10 on Cu."}}, {"method": "HSE06", "charge": -1, "stable_for_fermi_levels_eV": [2.01, 2.03], "net_spin_μB": 0, "structure": "One Zn lies 0.55 Å from a 2-fold site of Cu, with 2 O at 2.02 Å and 1 Cu at 2.42 Å.", "energy_eV": {"HSE06": 3307.92}, "of_which_Kumagai_Oba_correction_eV": 0.212, "nearest_atoms": ["Zn 0.00 0.00 0.00", "O 0.54 -1.05 1.65", "O -1.61 1.11 -0.50", "Cu 1.73 0.02 -1.70"], "next_state_found": {"method": "HSE06", "higher_by_eV": {"HSE06": 0.35}, "net_spin_μB": 0, "structure": "One O lies between the sites, with 3 Cu at 1.80 to 1.96 Å. One Zn lies on a 2-fold site of Cu, with 1 O at 1.99 Å and 1 Cu at 2.36 Å. A 4-fold site of O is empty, 1.30 Å from the O and 1.84 Å from the Zn. Those two atoms are 3.12 Å apart."}}], "search": {"charges_tried": [-3, -2, -1, 0, 1], "r2SCAN_relaxations_in_the_small_cell": 222, "r2SCAN_relaxations_in_the_main_cell": 21, "HSE06_relaxations": 9}, "host_crystal": {"lattice": "relaxed in r²SCAN", "primitive_cell_Å": ["4.2457 0.0000 0.0000", "0.0000 4.2457 0.0000", "0.0000 0.0000 4.2457"], "atoms_Å": ["Cu 0.0000 0.0000 0.0000", "Cu 0.0000 2.1228 2.1228", "Cu 2.1228 2.1228 0.0000", "Cu 2.1228 0.0000 2.1228", "O 1.0614 1.0614 1.0614", "O 3.1842 3.1842 3.1842"], "static_permittivity_in_r2SCAN_xx_yy_zz": [9.2, 9.2, 9.2], "supercells": {"small": {"atoms": 72, "nearest_image_Å": 10.4}, "main": {"atoms": 120, "nearest_image_Å": 12.7, "matrix": [[-2, 1, 2], [2, -2, 1], [2, 1, 2]], "k_point": [0.23, -0.23, 0.25]}, "large": {"atoms": 240, "nearest_image_Å": 15.9}}}, "run_times": ["search of many r²SCAN relaxations, four at a time, in the small cell, 5 runs (72 atoms): 793 to 1,284 s each on 16 vCPUs (AMD EPYC).", "r²SCAN relaxation, in the main cell, 22 runs: 57 to 332 s each on 8 vCPUs (AMD EPYC, Intel Xeon).", "HSE06 band edges, in the primitive cell (6 atoms): 10 s on 32 vCPUs (AMD EPYC).", "r²SCAN band edges, in the primitive cell, 2 runs (6 atoms): 4 to 7 s each on 32 vCPUs (AMD EPYC).", "HSE06 relaxation, in the main cell, 10 runs: 5 to 20 s each on one H100.", "r²SCAN relaxation, in the large cell, 4 runs: 5 to 10 s each on one H100."]}